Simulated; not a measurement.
{"formula": "Ba2AgAu", "space_group": "Amm2", "property": "Mössbauer parameters", "of": {"nucleus": "197Au"}, "method": {"name": "r²SCAN", "program": "dft", "known_error": "Those of linear gold(I) were 11 to 38% too small, and those of square-planar gold(III) up to 1.9 mm/s off, most of all where the measured one is near zero."}, "notes": ["Spin–orbit coupling is left out, which can move the gradients at and beside Au. In our tests it moved some heavy elements' by next to nothing, and Bi's in Bi₂Se₃ by over half.", "The line was fitted to shifts from −1.47 to +2.45 mm/s, so one outside that range may be further off."], "values": {"sites": {"Au": {"isomer_shift_mm_per_s": null, "quadrupole_splitting_mm_per_s": 1.32, "Vzz_1e21_V_per_m2": 12.0, "asymmetry": 0.44, "Vzz_axis": "along b"}}}, "structure": {"cell": {"a": 4.925, "b": 4.6, "c": 12.328}, "sites": [["Ba", "2a", 0, 0, 0], ["Ba", "2b", 0.5, 0, 0.2737], ["Ag", "2a", 0, 0, 0.7056], ["Au", "2b", 0.5, 0, 0.5641]], "relaxed_in": "r²SCAN", "starting_structure": "a calculated one from the Open Quantum Materials Database"}, "ground_state": {"method": "r²SCAN", "program": "dft", "energy_above_hull_meV_per_atom": 6, "magnetic_order": "none"}, "notes_on_the_results": {"notes": ["The parameters are for atoms at rest. Velocities are for the γ ray of 77.3 keV. The splitting has the sign of eQVzz, for the ground level's tabulated quadrupole moment Q of +547 mb (Stone, IAEA, INDC(NDS)-0833, 2021).", "At Au the isomer shift comes out as +6.65 mm/s.", "By Löwdin's projections in the DFT code, Au's d orbitals hold 9.73 electrons, and dxy + dx²−y² − (dxz + dyz)/2 − dz² is 0.00, with z along the axis of Vzz. These counts move charge from anions to cations, so they compare only between sites with like neighbours, and to about 0.03 electron. A positive imbalance makes Vzz more positive, but uneven p orbitals, which aren't counted, often outweigh it.", "The isomer shift is against a source in Pt, from the density at the nucleus by a straight line that is fitted to the measured shifts of 12 sites. It misses those by nearly a fifth of their range, so the shift isn't given as a value.", "The remaining notes are on the crystal's structure and ground state.", "The crystal lies 6 meV per atom above another structure of this formula, one from OQMD in space group Pmc2_1."]}, "run_times": {"this_property": ["r²SCAN single point with electric field gradients (4 atoms, 7,344 k-points): 48 s on 16 vCPUs (Intel Xeon).", "r²SCAN single point with electric field gradients on a coarser k-mesh as a check (4 atoms, 3,024 k-points): 2.4 min on 4 vCPUs (Intel Xeon).", "r²SCAN single point (4 atoms, 1,512 k-points): 78 s on 4 vCPUs (Intel Xeon).", "Together these used 27 vCPU-minutes."]}}